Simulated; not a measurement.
{"formula": "La8Ru2Ir3", "space_group": "C2/m", "property": "Mössbauer parameters", "of": {"nucleus": "99Ru"}, "method": {"name": "r²SCAN", "program": "dft", "known_error": "In our tests its isomer shifts missed 11 measured ones by 0.06 mm/s on average, of a range of 1.9."}, "notes": ["The parameters are for atoms at rest. Velocities are for the γ ray of 89.4 keV. The coupling is eQVzz, for the excited level's tabulated quadrupole moment Q of +231 mb (Stone, IAEA, INDC(NDS)-0833, 2021).", "The isomer shift is against Ru metal, from the density at the nucleus by a straight line that is fitted to the measured shifts of 11 sites. Four of those are complex ions, which we calculated in salts of our own choice. We haven't compared this nucleus's calculated couplings with measured ones.", "Spin–orbit coupling is left out, which can move the gradients at and beside Ir. In our tests it moved some heavy elements' by next to nothing, and Bi's in Bi₂Se₃ by over half."], "structure": {"cell": {"a": 14.539, "b": 8.361, "c": 7.088, "beta": 111.4}, "sites": [["La", "4i", 0.1193, 0, 0.7472], ["La", "4i", 0.3716, 0, 0.2896], ["La", "8j", 0.1259, 0.2444, 0.2651], ["Ru", "4i", 0.263, 0, 0.5771], ["Ir", "2a", 0, 0, 0], ["Ir", "4h", 0, 0.2569, 0.5]], "relaxed_in": "r²SCAN", "starting_structure": "a calculated one from the Alexandria database"}, "values": {"sites": {"Ru": {"isomer_shift_mm_per_s": 0.14, "quadrupole_coupling_mm_per_s": -0.41, "Vzz_1e21_V_per_m2": -5.35, "asymmetry": 0.01, "Vzz_axis": "at 62° to its shortest bond (to La)"}}}, "ground_state": {"method": "r²SCAN", "program": "dft", "energy_above_hull_meV_per_atom": 47, "magnetic_order": "none"}, "notes_on_the_results": {"notes": ["By Löwdin's projections, Ru's d orbitals hold 7.64 electrons, and dxy + dx²−y² − (dxz + dyz)/2 − dz² is −0.03, with z along the axis of Vzz. These counts move charge from anions to cations, so they compare only between sites with like neighbours, and to about 0.03 electron. A positive imbalance makes Vzz more positive, but uneven p orbitals, which aren't counted, often outweigh it."]}, "run_times": {"this_property": ["r²SCAN single point with electric field gradients, 2 runs (13 atoms): 19 s (216 k-points) and 35 s (512 k-points) on 16 vCPUs (AMD EPYC).", "r²SCAN single point (13 atoms, 216 k-points): 30 s on 16 vCPUs (AMD EPYC).", "Together these used 22 vCPU-minutes."]}}